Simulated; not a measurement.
{"formula": "InN", "space_group": "P6_3mc", "property": "dielectric response", "method": {"name": "r²SCAN perturbation theory, at 0 K", "program": "dft", "known_error": "In our tests against measurements, in r²SCAN, electronic permittivities were typically 5% off (81 crystals)."}, "caution": "The crystal's structure or ground state is in some doubt; see the notes after the results.", "structure": {"cell": {"a": 3.548, "c": 5.722}, "sites": [["In", "2b", "1/3", "2/3", 0], ["N", "2b", "1/3", "2/3", 0.3794]], "relaxed_in": "r²SCAN", "starting_structure": "a measured one from the Crystallography Open Database"}, "values": {"static_permittivity": null, "electronic_permittivity": null, "ionic_permittivity": null, "refractive_index": null, "principal_refractive_indices": null, "birefringence": null, "reflectance_below_the_gap": null, "electronic_polarisability_Å3_per_formula_unit": null, "static_permittivity_tensor": null, "electronic_permittivity_tensor": null, "born_charges_e": null, "infrared_active_frequencies_cm-1": null, "permittivity_that_each_adds": null, "other_optical_frequencies_cm-1": null, "highest_polar_longitudinal_frequency_cm-1": null}, "measured": ["The measured electronic permittivity is 6.7, a mean over directions, by infrared spectroscopic ellipsometry, on a film (quoted by Wu et al., Physical Review B, 2002)."], "ground_state": {"method": "r²SCAN", "program": "dft", "energy_above_hull_meV_per_atom": 0, "magnetic_order": "none"}, "notes_on_the_results": {"notes": ["The numbers that follow are only as calculated, and are too unsure to count as results. In r²SCAN the gap is only 0.07 eV, which is too small for us to rely on the response to a field.", "Electronic permittivity ε∞, with the ions held: 11.99 in the plane of a and b and 11.46 along c, with a mean of 11.81. Well below the gap and above the vibrations, the mean gives a refractive index of 3.437, and the birefringence is 0.078, with the lower index for a field along c.", "Born charges in e, as means over directions: In +2.95, N −2.95.", "Static permittivity, with the ions free and the cell held: 16.8 in the plane of a and b and 17.6 along c, with a mean of 17.0. Of the 5.23 that the ions add to the mean permittivity, 3.19 comes from the vibration at 469 cm⁻¹ (kinetic energy 89% N and 11% In) and 2.04 from that at 442 cm⁻¹ (89% N and 11% In). The polar vibrations' mean frequency, weighted by what each adds and taken over inverse squares, is 458 cm⁻¹.", "Optical vibrations at Γ, without the longitudinal shift, in cm⁻¹: 87 (×2), 225, 442*, 469* (×2), 485 (×2), 573. Those marked * are infrared-active. The lowest optical vibration's kinetic energy is 92% In, and the highest one's 99% N. With the field that a long polar wave brings, the polar vibrations reach 555 cm⁻¹ at most, so the highest frequency is still the 573 of one that isn't polar.", "The remaining notes are on the crystal's structure and ground state.", "In r²SCAN, a gap as narrow as this crystal's is often half the real one, or less."]}, "run_times": {"this_property": ["r²SCAN DFPT Γ-point phonons, permittivity and Born charges with their ground state (4 atoms, 847 k-points, 4,800-point k-mesh for the field's response in a reduced basis): 77 s on 16 vCPUs (Intel Xeon)."]}}